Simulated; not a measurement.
{"formula": "Ba2MnPdO6", "space_group": "R-3m", "property": "infrared spectrum", "method": {"name": "r²SCAN+U (U = 1.7 eV on Mn), from the harmonic vibrations at Γ and the Born charges, with those charges from Berry phases, and with the electronic permittivity in HSE06", "program": "dft", "known_error": "In our tests of r²SCAN on 200 measured infrared and Raman lines of 41 crystals, half of the frequencies were within 1.6% and nine in ten within 7%, soft ones worst, but no intensity was compared with a measurement; none of those tests was on a magnet."}, "notes": ["In our tests HSE06's electronic permittivity was 5% below the measured one in MnO, and 7 to 25% below PBEsol+U's in four oxides.", "By symmetry, the optical modes are 7A1g + 9Eg, seen in Raman spectra alone; 8A2u + 10Eu, seen in infrared spectra alone; and 2A1u + 2A2g, seen in neither.", "Only a few kinds of bond are examined in naming a mode's motion, so it may also stretch others.", "The magnetic order has less symmetry than the atoms, and the modes are averaged over its domains, so any splitting that it causes is left out.", "The lines are at their harmonic, transverse frequencies, and a negative one is imaginary. Stability away from Γ wasn't calculated. Intensities are areas, averaged over directions and for a mole of the formula as it's written. A relative one has the largest as 100, and is null where symmetry forbids the line. Brackets give the direction of the field that is absorbed. Only the main shares of the kinetic energy are given.", "The remaining notes are on the crystal's structure and ground state.", "In our tests on oxides, the gap in r²SCAN with a U missed measured ones by 0.5 eV on average, and was about as often too wide as too narrow.", "r²SCAN+U can choose the wrong magnetic order, or give one to a crystal that really has none."], "caution": "Some of these results are doubtful; see the notes after them.", "values": {"infrared_active_lines": 18, "strongest_line_cm-1": null, "as_calculated_for_the_unstable_structure": {"strongest_line_cm-1": 528, "its_intensity_km_per_mol": 3621, "total_intensity_km_per_mol": 13984, "highest_polar_longitudinal_frequency_cm-1": 678, "lines": [{"frequency_cm-1": -109, "symmetry": "A2g", "relative_intensity": null, "raman_active": false, "kinetic_energy": "O 100%"}, {"frequency_cm-1": -47, "symmetry": "Eg", "relative_intensity": null, "raman_active": true, "kinetic_energy": "O 85%"}, {"frequency_cm-1": 91, "symmetry": "A1g", "relative_intensity": null, "raman_active": true, "kinetic_energy": "Ba 98%"}, {"frequency_cm-1": 93, "symmetry": "Eu (⊥ c)", "relative_intensity": 9, "raman_active": false, "kinetic_energy": "Ba 86%"}, {"frequency_cm-1": 94, "symmetry": "A2u (∥ c)", "relative_intensity": 2, "raman_active": false, "kinetic_energy": "Ba 92%"}, {"frequency_cm-1": 101, "symmetry": "Eg", "relative_intensity": null, "raman_active": true, "kinetic_energy": "Ba 77%, O 17%"}, {"frequency_cm-1": 103, "symmetry": "A1g", "relative_intensity": null, "raman_active": true, "kinetic_energy": "Ba 99%"}, {"frequency_cm-1": 109, "symmetry": "A2u (∥ c)", "relative_intensity": 4, "raman_active": false, "kinetic_energy": "Ba 54%, Pd 22%"}, {"frequency_cm-1": 119, "symmetry": "Eg", "relative_intensity": null, "raman_active": true, "kinetic_energy": "Ba 99%"}, {"frequency_cm-1": 135, "symmetry": "Eu (⊥ c)", "relative_intensity": 27, "raman_active": false, "kinetic_energy": "Ba 46%, O 28%, Pd 21%"}, {"frequency_cm-1": 139, "symmetry": "A1u", "relative_intensity": null, "raman_active": false, "kinetic_energy": "O 100%"}, {"frequency_cm-1": 151, "symmetry": "Eu (⊥ c)", "relative_intensity": 41, "raman_active": false, "kinetic_energy": "O 81%"}, {"frequency_cm-1": 170, "symmetry": "Eg", "relative_intensity": null, "raman_active": true, "kinetic_energy": "Pd 63%, O 24%"}, {"frequency_cm-1": 174, "symmetry": "Eu (⊥ c)", "relative_intensity": 0, "raman_active": false, "kinetic_energy": "O 71%, Mn 23%"}, {"frequency_cm-1": 194, "symmetry": "Eu (⊥ c)", "relative_intensity": 43, "raman_active": false, "kinetic_energy": "O 46%, Mn 39%"}, {"frequency_cm-1": 222, "symmetry": "A2u (∥ c)", "relative_intensity": 21, "raman_active": false, "kinetic_energy": "O 82%"}, {"frequency_cm-1": 228, "symmetry": "A2g", "relative_intensity": null, "raman_active": false, "kinetic_energy": "O 100%"}, {"frequency_cm-1": 240, "symmetry": "A1g", "relative_intensity": null, "raman_active": true, "kinetic_energy": "Pd 86%"}, {"frequency_cm-1": 266, "symmetry": "Eg", "relative_intensity": null, "raman_active": true, "kinetic_energy": "O 99%"}, {"frequency_cm-1": 269, "symmetry": "A2u (∥ c)", "relative_intensity": 35, "raman_active": false, "kinetic_energy": "Mn 72%, O 25%"}, {"frequency_cm-1": 272, "symmetry": "A1u", "relative_intensity": null, "raman_active": false, "kinetic_energy": "O 100%"}, {"frequency_cm-1": 296, "symmetry": "Eu (⊥ c)", "relative_intensity": 11, "raman_active": false, "kinetic_energy": "Mn 60%, Pd 24%, O 16%"}, {"frequency_cm-1": 326, "symmetry": "A1g", "relative_intensity": null, "raman_active": true, "kinetic_energy": "O 99%"}, {"frequency_cm-1": 370, "symmetry": "Eg", "relative_intensity": null, "raman_active": true, "kinetic_energy": "O 90%"}, {"frequency_cm-1": 384, "symmetry": "A2u (∥ c)", "relative_intensity": 12, "raman_active": false, "kinetic_energy": "Mn 54%, Pd 24%, O 22%"}, {"frequency_cm-1": 388, "symmetry": "Eu (⊥ c)", "relative_intensity": 0, "raman_active": false, "kinetic_energy": "O 82%, Mn 17%"}, {"frequency_cm-1": 426, "symmetry": "Eu (⊥ c)", "relative_intensity": 12, "raman_active": false, "kinetic_energy": "O 88%"}, {"frequency_cm-1": 436, "symmetry": "Eg", "relative_intensity": null, "raman_active": true, "kinetic_energy": "O 93%"}, {"frequency_cm-1": 456, "symmetry": "A2u (∥ c)", "relative_intensity": 59, "raman_active": false, "kinetic_energy": "O 68%, Mn 18%", "motion": "stretches Pd–O"}, {"frequency_cm-1": 528, "symmetry": "Eu (⊥ c)", "relative_intensity": 100, "raman_active": false, "kinetic_energy": "O 80%", "motion": "stretches Mn–O and Pd–O"}, {"frequency_cm-1": 538, "symmetry": "Eg", "relative_intensity": null, "raman_active": true, "kinetic_energy": "O 91%", "motion": "stretches Pd–O and Mn–O"}, {"frequency_cm-1": 543, "symmetry": "A1g", "relative_intensity": null, "raman_active": true, "kinetic_energy": "O 90%", "motion": "stretches Pd–O"}, {"frequency_cm-1": 569, "symmetry": "Eu (⊥ c)", "relative_intensity": 2, "raman_active": false, "kinetic_energy": "O 87%", "motion": "stretches Pd–O and Mn–O"}, {"frequency_cm-1": 575, "symmetry": "Eg", "relative_intensity": null, "raman_active": true, "kinetic_energy": "O 99%", "motion": "stretches Pd–O and Mn–O"}, {"frequency_cm-1": 608, "symmetry": "A2u (∥ c)", "relative_intensity": 7, "raman_active": false, "kinetic_energy": "O 96%", "motion": "stretches Pd–O and Mn–O"}, {"frequency_cm-1": 624, "symmetry": "A1g", "relative_intensity": null, "raman_active": true, "kinetic_energy": "O 98%", "motion": "stretches Mn–O and Pd–O"}, {"frequency_cm-1": 635, "symmetry": "A2u (∥ c)", "relative_intensity": 0, "raman_active": false, "kinetic_energy": "O 72%, Mn 25%", "motion": "stretches Mn–O"}, {"frequency_cm-1": 686, "symmetry": "A1g", "relative_intensity": null, "raman_active": true, "kinetic_energy": "O 98%", "motion": "stretches Pd–O and Mn–O"}]}}, "structure": {"cell": {"a": 5.717, "c": 28.336}, "sites": [["Ba", "6c", 0, 0, 0.1227], ["Ba", "6c", 0, 0, 0.2902], ["Mn", "3a", 0, 0, 0], ["Mn", "3b", 0, 0, 0.5], ["Pd", "6c", 0, 0, 0.4099], ["O", "18h", 0.149, 0.851, 0.4574], ["O", "18h", 0.1569, 0.8431, 0.04]], "relaxed_in": "r²SCAN+U (U = 1.7 eV on Mn)", "starting_structure": "a calculated one from the Alexandria database"}, "ground_state": {"method": "r²SCAN+U", "program": "dft", "energy_above_hull_meV_per_atom": 52, "magnetic_order": "antiferromagnetic", "kind_of_order_is_decided_in_this_method": false}, "notes_on_the_results": {"notes": ["No line or strength counts as a value, since the structure is unstable.", "The Born charges, as means over directions and each element's atoms, are 2.98 for Ba, 5.60 for Mn, 4.58 for Pd and −2.69 for O. A line's dipole needn't follow from the mean Born charges, since their principal values run from 0.41 to 8.66 for Mn and from −5.74 to −1.14 for O.", "An imaginary frequency means that in r²SCAN+U the crystal would distort along that vibration. Moving the atoms along the vibration at 109i cm⁻¹ would lower the space group to R-3.", "The remaining notes are on the crystal's structure and ground state.", "The magnetic order is undecided, since the lowest states are too close to rank with confidence."]}, "run_times": {"this_property": ["r²SCAN+U finite-difference Γ-point phonons with their ground state (40 atoms, 80 k-points, spin-polarised): 36 min on 16 vCPUs (AMD EPYC).", "r²SCAN+U single point with Berry-phase polarisation, 37 runs (40 atoms, 112 k-points, spin-polarised): 35 s to 5.6 min each on 16 vCPUs, summing to 90 min.", "HSE06 single point (40 atoms, 16 k-points, spin-polarised): 98 s on 16 vCPUs (Intel Xeon).", "HSE06 DFPT permittivity and Born charges with their ground state (40 atoms, 16 k-points, further k-points of its own for the field's response, spin-polarised): 43 min on 32 vCPUs (Intel Xeon).", "Together these used 57 vCPU-hours."]}}